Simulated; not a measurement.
{"formula": "SrPd2As2", "space_group": "I4/mmm", "property": "surface energy and work function", "of": {"face": "(0 0 1)", "terminations": ["Sr, with As at 1.27 Å beneath it as cut", "As, with 2 Pd at 1.30 Å beneath it as cut"]}, "method": {"name": "r²SCAN on a slab", "program": "dft", "known_error": "In our r²SCAN tests, work functions were 0.2 eV too low on average and up to 0.7 (37 faces of 16 crystals), and five elements' mean surface energies within 21% of measurement; compounds' are untested."}, "notes": ["The surface stress is rough: in our test on one face of a metal, it went from 0.8 to 1.9 N/m with the mesh and the thickness.", "The cut breaks 20.7 Sr–As (3.36 Å) and 5.2 As–As (2.54 Å) bonds per nm², for the two new faces together.", "The slab's two sides differ, so its energy and stress are their means, and any pair of numbers is in the order of the terminations.", "The slab is bare and stoichiometric. A learned potential (PET-OMat) chose its cut and starting positions, from which r²SCAN relaxed it, with its middle held. A reconstruction may have been missed, and no other thickness was tried."], "values": {"mean_surface_energy_J_per_m2": 0.94, "work_function_eV": [2.1, 4.86], "mean_tensile_surface_stress_averaged_over_directions_N_per_m": 0.6, "outer_atoms_move_out_from_slab_middle_A": [{"Sr": -0.3}, {"As": -0.1}]}, "structure": {"cell": {"a": 4.395, "c": 10.291}, "sites": [["Sr", "2a", 0, 0, 0], ["Pd", "4d", 0, 0.5, 0.25], ["As", "4e", 0, 0, 0.3766]], "relaxed_in": "r²SCAN", "starting_structure": "a calculated one from the Materials Project", "slab": {"atoms": 15, "thickness_A": 15.4, "surface_cell": {"a": 4.4, "b": 4.4, "gamma": 90.0}}}, "ground_state": {"method": "r²SCAN", "program": "dft", "energy_above_hull_meV_per_atom": 1, "magnetic_order": "none"}, "notes_on_the_results": {"notes": ["Another cut of this face gives 0.93 J/m²."]}, "run_times": {"this_property": ["The learned potential PET-OMat, first guess at the structure, which DFT may not use (5 atoms): 8 s on 4 vCPUs (Intel Xeon).", "The learned potential PET-OMat, screening and relaxations of candidate slabs, 3 runs (at most 112 atoms): from 46 s (1 face) to 3.5 min (13 faces) on 16 vCPUs (AMD EPYC), summing to 5.2 min.", "r²SCAN relaxation in a fixed cell, 5 runs (cell with vacuum): from 20 s (15 atoms, 81 k-points, 5 steps) to 89 s (30 atoms, 45 k-points, 6 steps) on 16 vCPUs (AMD EPYC), summing to 4.5 min.", "r²SCAN single point, 6 runs: from 25 s (10 atoms, 1,183 k-points) to 1.9 min (40 atoms, 63 k-points, cell with vacuum) on 16 vCPUs (AMD EPYC), summing to 6.2 min.", "r²SCAN single point, 4 runs: from 22 s (5 atoms, 13×13×13 k-mesh) to 85 s (15 atoms, 169 k-points, cell with vacuum) on 4 vCPUs (AMD EPYC), summing to 4.0 min.", "Together these used 4.5 vCPU-hours.", "These runs were for 5 cuts of its faces together."]}}